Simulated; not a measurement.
{"material": "P6₃/mmc PtSb(10-10) on Cmcm Y₃Ge₄(001)", "family": "joints between two conductors", "design": {"substrate": "Y3Ge4", "film": "PtSb", "fit": 1}, "method": "One abrupt interface between two stoichiometric slabs in vacuum, at 0 K, with the film strained to the substrate. Indices are on the axes of each space group's standard setting. Each crystal was relaxed beforehand in r²SCAN+rVV10 in VASP. The learned potential PET-MAD ranked its faces and endings, and with D3 chose the arrangement, and but for magnetic metals and some other magnets set the film's thinning and inner displacements and each slab's far face, which DFT holds as they are. r²SCAN+rVV10 in our DFT code (PAW, 480 eV, dipole correction) relaxed up to 6 Å on each side of the interface, and the same atoms of each slab alone, for up to three pairs of endings. The values are those of the pair with the highest work of separation less the cost of its two cuts, which is the potential's less what the bare slabs gain in DFT.", "check_against_measurements": {"summary": "The works were compared with published values for 30 pairs. The 6 pairs of solid elements, whose values rest on estimated surface energies, were 0.27 J/m² off (root mean square), but the 24 of a metal on a carbide, nitride or boride, mostly measured as liquid drops and then raised by 28% (the median by which the solid metals' calculated surface energies exceed their liquids' measured surface tensions), were 1.3 J/m² too high on average, and their differences hardly beat predicting none (1.15 against 1.26 J/m²). The work functions of 41 faces, nearly all of elements, were 0.31 eV off, and 0.11 eV too low on average. Works between other compounds, and the distance, are unchecked. About a fifth of the library was added after this comparison: most of its magnets, ordered alloys and semimetals, every crystal of over 24 atoms, and those with Pr, Nd or a noble gas.", "properties": {"work of separation": {"bar": "missed, with an error in a change of 1.18 J/m², against a bar of 0.45 and 1.44 for predicting no change", "least_change_taken_as_resolved": "1.45 J/m²"}, "contact potential": {"bar": "missed, with an error in a change of 0.41 eV, against a bar of 0.30 and 0.82 for predicting no change", "least_change_taken_as_resolved": "0.45 eV"}}}, "warnings": ["Nothing tests how far the two crystals would react in time, or whether this interface could be grown. Other faces, endings or oxygen contents can give very different values."], "caution": "Some of these results are doubtful; see the notes after them.", "substrate": {"formula": "Y3Ge4", "space_group": "Cmcm", "lattice_lengths_A": [4.066, 10.633, 14.208], "face": "(001)", "cells_in_the_ending": 1, "outer_planes_before_relaxing": "YGe, YGe at 2.2 Å", "on_the_relaxed_bare_face": "each element's outermost atom lies at a depth of 0.0 Å for Ge and 0.0 Å for Y", "bare_work_function_eV": 2.97}, "film": {"formula": "PtSb", "space_group": "P6_3/mmc", "lattice_lengths_A": [4.16, 4.16, 5.52], "face": "(10-10)", "cells_in_the_ending": 1, "outer_planes_before_relaxing": "Sb, Pt₂ at 1.2 Å, Sb at 2.4 Å", "on_the_relaxed_bare_face": "each element's outermost atom lies at a depth of 0.0 Å for Sb and 1.3 Å for Pt", "note": "The lattice lengths are the unstrained crystal's, and the bare levels the strained film's.", "bare_work_function_eV": 4.61}, "fit": "2 cells of PtSb(10-10) on 2 of Y₃Ge₄(001), with [1-210] along [100], in 43.2 Å² and 60 atoms; the film is strained by −2.2% and −3.7% in the plane and +3.3% along its normal", "values": {"work_of_separation_J_per_m2": 1.94, "shortest_distance_across_A": 2.48, "contact_potential_eV": 1.64}, "standard_errors": {}, "definitions": {"work_of_separation_J_per_m2": "The energy to part the interface into two relaxed slabs, with the film still strained.", "shortest_distance_across_A": "The shortest distance between an atom of the substrate and one of the film.", "contact_potential_eV": "The film's work function less the substrate's, on the bare faces that join."}, "search": ["the learned potential PET-MAD, with D3's dispersion, relaxed 30 placings of 3 pairs of endings, and has a work of separation of 2.02 J/m² for this one", "Y₃Ge₄ ends, before relaxing and in one cell of its face, in YGe, YGe at 2.2 Å", "PtSb ends, before relaxing and in one cell of its face, in Sb, Pt₂ at 1.2 Å, Sb at 2.4 Å"], "other_endings": ["in the same DFT with Y₃Ge₄ ending in YGe, Ge at 1.5 Å, YGe at 3.0 Å, which ranks 0.44 J/m² behind: contact potential +0.48 eV and work of separation 1.58 J/m², with a bare work function of 4.13 eV for Y₃Ge₄ and Pt–Ge nearest across (its joined cell's furthest atom, of Pt, moved 1.01 Å)", "in the same DFT with Y₃Ge₄ ending in Ge, YGe at 1.5 Å, which ranks 0.60 J/m² behind: contact potential +0.19 eV and work of separation 1.30 J/m², with a bare work function of 4.41 eV for Y₃Ge₄ and Pt–Ge nearest across (its joined cell's furthest atom, of Pt, moved 0.63 Å)"], "bonding": "shortest distance across 2.48 Å (Pt–Ge, the film's atom first); contacts within 1.17 times their covalent radii and 0.7 Å of both atoms' shortest: Pt–Ge 2.3 per nm² at 2.48 Å, Sb–Ge 6.9 per nm² at 2.56–2.96 Å, Pt–Y 11.6 per nm² at 2.79–3.36 Å, Sb–Y 6.9 per nm² at 3.18–3.21 Å", "structure": {"cell_A": [[4.066, 0.0, 0.0], [0.0, 10.633, 0.0], [0.0, 0.0, 40.96]], "symbols": "Ge Y Ge Y Ge Ge Y Ge Y Ge Y Ge Ge Y Ge Y Ge Y Ge Ge Y Ge Y Ge Y Ge Ge Y Sb Pt Pt Sb Sb Pt Pt Sb Sb Pt Pt Sb Sb Pt Pt Sb Sb Pt Pt Sb Sb Pt Pt Sb Sb Pt Pt Sb Sb Pt Pt Sb", "substrate_atoms": 28, "positions_from_the_learned_potential_A": [[0.0, 10.05, 6.52], [2.03, 1.75, 7.62], [4.06, 4.05, 7.86], [2.03, 4.82, 9.88], [0.0, 2.37, 9.78], [0.0, 4.04, 11.83], [2.03, 1.8, 12.0], [0.0, 0.0, 13.38], [4.06, 3.58, 14.77], [2.03, 1.36, 14.9], [0.0, 0.51, 16.77], [2.0, 3.0, 16.96], [2.04, 1.14, 18.63], [4.01, 3.33, 19.34], [2.03, 4.74, 6.52], [0.0, 7.07, 7.62], [2.03, 9.37, 7.86], [4.07, 10.13, 9.88], [2.04, 7.68, 9.78], [2.03, 9.36, 11.83], [4.07, 7.12, 12.0], [2.03, 5.32, 13.38], [2.04, 8.83, 14.75], [4.06, 6.63, 14.99], [2.03, 5.85, 17.0], [0.07, 8.31, 17.0], [4.03, 6.63, 18.86], [2.2, 8.87, 19.44], [3.85, 8.68, 34.44], [1.81, 10.01, 33.17], [1.81, 7.35, 33.16], [3.84, 6.02, 32.01], [1.81, 8.68, 30.8], [3.85, 10.02, 29.55], [3.85, 7.35, 29.55], [1.81, 6.03, 28.28], [3.85, 8.69, 27.12], [1.81, 10.02, 25.9], [1.81, 7.39, 25.69], [3.85, 6.05, 24.58], [1.81, 8.58, 23.22], [3.8, 9.96, 22.18], [0.42, 7.54, 21.14], [1.97, 5.43, 20.63], [3.85, 3.37, 34.44], [1.81, 4.69, 33.17], [1.81, 2.04, 33.16], [3.84, 0.71, 32.01], [1.81, 3.37, 30.8], [3.85, 4.7, 29.55], [3.85, 2.04, 29.55], [1.81, 0.71, 28.28], [3.85, 3.37, 27.12], [1.82, 4.73, 25.94], [1.81, 2.04, 25.86], [3.85, 0.64, 24.61], [1.87, 3.5, 23.51], [3.97, 4.85, 22.21], [3.87, 2.16, 22.33], [1.83, 0.94, 21.18]], "relaxed_positions_A": [[0.0, 10.05, 6.52], [2.03, 1.75, 7.62], [4.06, 4.05, 7.86], [2.03, 4.82, 9.88], [0.0, 2.37, 9.78], [0.0, 4.04, 11.83], [2.03, 1.8, 12.0], [0.0, 0.0, 13.38], [4.06, 3.53, 14.75], [2.02, 1.3, 14.89], [-0.02, 0.46, 16.78], [2.0, 2.93, 16.94], [2.0, 1.09, 18.65], [4.01, 3.26, 19.33], [2.03, 4.74, 6.52], [0.0, 7.07, 7.62], [2.03, 9.37, 7.86], [4.07, 10.13, 9.88], [2.04, 7.68, 9.78], [2.03, 9.36, 11.83], [4.07, 7.12, 12.0], [2.03, 5.32, 13.38], [2.04, 8.79, 14.74], [4.06, 6.59, 14.98], [2.02, 5.79, 16.98], [0.08, 8.26, 17.0], [4.01, 6.61, 18.87], [2.22, 8.87, 19.48], [3.86, 8.67, 34.51], [1.83, 10.0, 33.23], [1.82, 7.34, 33.23], [3.86, 6.01, 32.07], [1.83, 8.67, 30.86], [3.86, 10.01, 29.61], [3.86, 7.34, 29.62], [1.83, 6.02, 28.35], [3.86, 8.68, 27.18], [1.83, 10.01, 26.04], [1.81, 7.4, 25.65], [3.85, 6.02, 24.59], [1.83, 8.51, 23.19], [3.85, 9.92, 22.23], [0.44, 7.51, 21.13], [1.96, 5.38, 20.61], [3.86, 3.36, 34.51], [1.83, 4.68, 33.23], [1.82, 2.03, 33.23], [3.86, 0.7, 32.07], [1.83, 3.36, 30.86], [3.86, 4.69, 29.61], [3.86, 2.03, 29.62], [1.83, 0.7, 28.35], [3.86, 3.36, 27.18], [1.83, 4.73, 26.01], [1.83, 2.04, 25.86], [3.87, 0.58, 24.65], [1.86, 3.47, 23.53], [3.96, 4.84, 22.22], [3.88, 2.12, 22.36], [1.83, 0.89, 21.19]], "largest_force_eV_per_A": 0.013}, "notes_on_the_results": {"warnings": ["The joined cell has rearranged, moving an atom of Pt in PtSb by 1.2 Å, and another search could end elsewhere."]}, "run_times": ["structure search with the learned potential PET-MAD and D3 (60 atoms): 140 s on 16 vCPUs (AMD EPYC).", "r²SCAN+rVV10 relaxation of a slab in our DFT code, 7 runs (28 to 60 atoms): 34 to 352 s each on 16 vCPUs (Intel Xeon).", "r²SCAN+rVV10 single point of a slab in our DFT code, 7 runs (28 to 60 atoms): 51 to 337 s each on 16 vCPUs (Intel Xeon)."]}